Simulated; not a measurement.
{"formula": "BaMg4Au4", "space_group": "P4_2/nmc", "property": "plasma frequency and Fermi velocity", "method": {"name": "r²SCAN", "program": "The DFT code and BoltzTraP2 26.3.1", "known_error": "In our tests on 28 metals, its plasma frequencies missed the measured ones by 13% in the median and were mostly too high, most of all in the magnets Fe and FeSn, at 1.7 and 2.6 times the measured."}, "notes": ["BoltzTraP2 interpolated the bands from 825 irreducible k-points. The sums over the Fermi surface are at 300 K, without spin–orbit coupling. The plasma frequency is Drude's, unscreened. All electrons are taken to have one mean free path λ, which isn't calculated. Correlations that make electrons heavier are left out."], "values": {"plasma_frequency_eV": 4.26, "rms_fermi_velocity_1e5_m_per_s": 6.57, "resistivity_times_mean_free_path_1e-16_ohm_m2": 19.1, "lowest_plasma_frequency_eV": 4.19, "highest_plasma_frequency_eV": 4.3, "resistivity_times_mean_free_path_along_best_axis_1e-16_ohm_m2": 18.8, "resistivity_times_mean_free_path_along_worst_axis_1e-16_ohm_m2": 19.7}, "structure": {"origin_choice": 2, "cell": {"a": 6.84, "c": 8.901}, "sites": [["Ba", "2a", 0.75, 0.25, 0.75], ["Mg", "8g", 0.25, 0.5014, 0.6289], ["Au", "8g", 0.25, 0.0496, 0.9333]], "relaxed_in": "r²SCAN", "starting_structure": "a calculated one from the Alexandria database"}, "ground_state": {"method": "r²SCAN", "program": "dft", "energy_above_hull_meV_per_atom": 41, "magnetic_order": "none"}, "notes_on_the_results": {"notes": ["The plasma frequency is 4.30 eV in the ab plane and 4.19 along c, with a root mean square of 4.26. On their own k-mesh, these sums have 0.37 states per eV and atom at the Fermi level.", "The resistivity times λ is 18.8 × 10⁻¹⁶ Ω m² in the ab plane and 19.7 along c, with a harmonic mean of 19.1."]}, "run_times": {"this_property": ["r²SCAN single point with band energies, 10 runs (18 atoms, 96 k-points): from 12 s (bands at 30 k-points) to 69 s (bands at 320 k-points) on 16 vCPUs (Intel Xeon), summing to 7.5 min.", "BoltzTraP2, band interpolation and Boltzmann transport, 5 runs (18 atoms): from 4 s (8 bands, 30 irreducible k-points) to 10 s (9 bands, 825 irreducible k-points) on 4 vCPUs (Intel Xeon), summing to 34 s.", "Together these used 2.0 vCPU-hours."]}}